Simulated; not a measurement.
{"formula": "CdPaTaO6", "space_group": "P-31c", "property": "refractive index and optical absorption", "method": {"name": "r²SCAN by independent particles, moved to HSE06's gap, without excitons, local fields, phonons or spin–orbit coupling", "program": "dft", "known_error": "In our tests on 54 crystals with direct gaps over 1.2 eV, it missed the refractive index measured below the gap by 3% on average, while Abbe numbers were about a quarter too high, and absorption near the edge was often only half the measured."}, "notes": ["If p, d or f levels of Pa form a band edge, spin–orbit coupling mixes them, which can brighten a weak or forbidden transition, though not one that parity forbids. r²SCAN misplaces the f levels of Pa, so the transitions from or to them are unreliable.", "The onsets share the error of HSE06's gap. In our three tests on gaps that end in an empty f level, HSE06 without spin–orbit coupling lay 0 to 1.1 eV above the measured optical gap.", "The remaining notes are on the crystal's structure and ground state.", "Few compounds of Pa have been made, so a missing competing phase is likelier than usual.", "Where empty 5f levels set the gap, that in r²SCAN can be far narrower than a hybrid functional's, and we haven't tested it against measurement.", "With spin–orbit coupling a gap in r²SCAN is usually too narrow, so it needn't be nearer the real one than the gap without."], "caution": "Some of these results are doubtful; see the notes after them.", "structure": {"cell": {"a": 5.604, "c": 9.19}, "sites": [["Cd", "2b", 0, 0, 0], ["Pa", "2c", "1/3", "2/3", 0.25], ["Ta", "2d", "2/3", "1/3", 0.25], ["O", "12i", 0.0248, 0.3713, 0.6359]], "relaxed_in": "r²SCAN", "starting_structure": "a calculated one from the Alexandria database"}, "values": {"refractive_index_at_long_wavelengths": 2.07, "electronic_permittivity": 4.3, "refractive_index_at_589_nm": 2.12, "refractive_index_at_589_nm_by_polarisation": {"across c": 2.2, "along c": 1.97}, "birefringence_at_long_wavelengths": 0.207, "birefringence_at_589_nm": 0.225, "abbe_number": 31, "onset_of_direct_absorption_at_1_per_μm_eV": 4.95, "onset_above_band_gap_eV": 0.16, "onset_of_direct_absorption_at_10_per_μm_eV": 5.32, "direct_absorption_at_589_nm_per_μm": 0, "efficiency_of_an_ideal_solar_cell_0.5_μm_thick_by_direct_absorption_percent": 0.0}, "ground_state": {"method": "r²SCAN", "program": "dft", "energy_above_hull_meV_per_atom": 104, "magnetic_order": "none"}, "notes_on_the_results": {"notes": ["Every transition is moved up by 1.19 eV, which makes the least direct gap 4.86 eV, as in HSE06. The band gap in HSE06 is 4.78 eV, and without phonons nothing is absorbed between the two.", "The transition across r²SCAN's least direct gap, at Γ, is forbidden or nearly so: its Kane energy 2|p|²/m is under 0.01 eV. The first transition at that point whose mean Kane energy is 1 eV or more lies 1.13 eV higher.", "The polarisations' onsets lie close together: their spread, from where one reaches 1 per μm to where all do, is 0.02 eV.", "Up to 12 eV, the mean ε₂, smoothed by 0.1 eV, has peaks of 6.0 at 6.4 eV and 3.8 at 10.4 eV.", "Spin–orbit coupling, which is left out, narrows the least direct gap by 0.12 eV, and may move the onsets by as much."]}, "run_times": {"this_property": ["HSE06 single point with band energies (18 atoms, 32 k-points, bands at 3 k-points): 32 s on 16 vCPUs (AMD EPYC).", "r²SCAN single point with independent-particle optics (18 atoms, 75 k-points, 170 bands, k·p interpolation between the k-points): 96 s on 4 vCPUs (Intel Xeon).", "r²SCAN single point with independent-particle optics (18 atoms, 75 k-points, 1 k-point for the optics, 66 empty bands): 26 s on 4 vCPUs (Intel Xeon).", "Together these used 17 vCPU-minutes."]}}